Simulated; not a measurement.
{"formula": "RbH2PO3", "space_group": "P2_1/c", "property": "point defect", "of": {"defect": "Sr on Rb's site", "site": ["Rb", "4e", 0.0531, 0.0192, 0.2305]}, "method": {"name": "HSE06 supercell at one k-point, with the atoms held where r²SCAN left them after a search in PBEsol, and corrected for its size", "program": "VASP 6.6.1, with our DFT code for the band gap and the permittivities, and pydefect 0.10.1 for the correction"}, "notes": ["This Sr has its usual valence at a charge of +1, so at −1 the last electrons may be trapped on the host's atoms beside it. Only the nearest neighbours are listed, so longer bonds may be left out.", "The remaining notes are on the crystal's structure and ground state.", "The gap in r²SCAN is typically 20 to 30% too narrow, by our tests."], "caution": "Some of these results are doubtful; see the notes after them.", "structure": {"cell": {"a": 7.547, "b": 8.695, "c": 12.535, "beta": 102.59}, "sites": [["Rb", "4e", 0.0531, 0.0192, 0.2305], ["Rb", "4e", 0.3992, 0.2408, 0.4875], ["H", "4e", 0.1945, 0.5906, 0.0187], ["H", "4e", 0.2676, 0.5916, 0.5487], ["H", "4e", 0.2357, 0.1505, 0.6931], ["H", "4e", 0.3704, 0.6384, 0.2444], ["P", "4e", 0.0719, 0.715, 0.0027], ["P", "4e", 0.4738, 0.5022, 0.2529], ["O", "4e", -0.0008, 0.7368, 0.1036], ["O", "4e", 0.062, 0.1891, 0.604], ["O", "4e", 0.1943, 0.6436, 0.4815], ["O", "4e", 0.3297, 0.1291, 0.7612], ["O", "4e", 0.395, 0.0052, 0.1374], ["O", "4e", 0.4497, 0.5149, 0.847]], "relaxed_in": "r²SCAN", "starting_structure": "a measured one from the Crystallography Open Database"}, "values": {"host_band_gap_eV": 8.1, "stable_charges": [1, -1], "transition_levels": [{"charges": "+1/-1", "above_valence_band_eV": 6.0, "below_conduction_band_eV": 2.1}]}, "ground_state": {"method": "r²SCAN", "program": "our DFT code", "energy_above_hull_meV_per_atom": 4, "magnetic_order": "none"}, "notes_on_the_results": {"notes": ["Charges from +1 to −1 were calculated, in a supercell of 112 atoms whose images lie 11.5 Å apart. There, at one mean-value k-point, away from Γ, VASP relaxed 13 defect structures with PBEsol, and then, with r²SCAN, the best at each charge that the defect held. A relaxation stops, often at its first step in the second functional, once it is predicted to gain under 4 meV more in the first or 8 meV in the second, and that gain is counted. One that runs out of steps may have up to 50 meV left. The size correction (after Kumagai and Oba) uses a static permittivity of 4.7 to 5.6 by axis. Of two sites it is on the one that is lowest at a charge of +1, by 0.09 eV in PBEsol. Its other charges were started only there, and on another site its levels may differ.", "VASP then ran HSE06 on three of the defect's structures and on the perfect cell, with the atoms held. Those are the states that were stable in r²SCAN or might become so, and the hybrid hasn't tested any other charge. The valence-band top is the perfect cell's highest level, moved by r²SCAN's step from its k-point to the true top, and the gap of 8.1 eV is HSE06's by our DFT code.", "As the Fermi level rises through the gap, the defect's charge goes from +1 to −1. (+1/−1) lies 6.00 eV above the valence-band top and 2.10 eV below the conduction-band bottom. It takes more than one electron at once (negative U), and there the charge 0 lies 0.78 eV higher.", "Counting from the valence-band top, the study from r²SCAN's energies, in the same gap, has (+1/0) at 5.25 eV; (0/−1) unsettled at 6.62 eV. That study's energy at a charge of 0 isn't plain r²SCAN's, whose self-interaction tends to spread a carrier. The trapped electron's energy is taken from its orbital, as calculated in the same structure without that carrier. Not all of that study's levels are settled.", "At a charge of +1, it has 8 O at 2.51 to 2.92 Å, 4 H at 2.72 to 3.61 Å and 1 P at 3.31 Å, where Rb had 8 O at 2.90 to 3.19 Å, 4 H at 2.96 to 3.44 Å and 1 P at 3.53 Å. At a charge of −1, it has 4 H at 2.26 to 3.31 Å, 7 O at 2.51 to 3.21 Å and 1 P at 3.37 Å, where Rb had 8 O at 2.90 to 3.19 Å, 4 H at 2.96 to 3.44 Å and 1 P at 3.53 Å (of which 1 H is now 3.70 Å away and 1 O is now 3.75 Å away), and lies 0.3 Å off the site, and one H atom has moved 2.4 Å towards the defect's site.", "With self-interaction taken out, the study in r²SCAN traps an electron 2.85 eV from the conduction-band bottom, at a charge of 0. Methods can differ by half an eV or more on such a carrier, even on one structure.", "HSE06 often makes so wide a gap too narrow, by a few tenths of an eV or, in the widest, by over 2 eV, so levels may lie further from one edge or both than is given, and one just inside the true gap may be missed."], "on_the_method": {"known_error": "Twenty donors' levels were 0.13 eV from measured ones on average, but the eight deeper than 0.1 eV were 0.3 off and the worst 1.2."}}, "run_times": {"this_property": ["Our DFT code, r²SCAN single point (56 atoms, 12 k-points): 10 s on 16 vCPUs (AMD EPYC).", "Our DFT code, HSE06 single point with band energies (56 atoms, 12 k-points, bands at 2 k-points): 3.8 min on 32 vCPUs (AMD EPYC).", "Our DFT code, r²SCAN single point with band energies (56 atoms, 24 k-points, bands at 4 k-points): 12 s on 16 vCPUs (AMD EPYC).", "Our DFT code, r²SCAN DFPT Γ-point phonons, permittivity and Born charges with their ground state (56 atoms, 12 k-points, further k-points of its own for the field's response): 2.8 min on 16 vCPUs (AMD EPYC).", "pydefect, finite-size charge corrections, 24 runs: 2 to 4 s each on 4 vCPUs (AMD EPYC), summing to 65 s.", "Its runs, timed or not, include those on the perfect crystal, and the semilocal search for the defect's structures."]}}